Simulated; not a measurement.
{"formula": "Ca2NiZn2", "space_group": "C2/m", "property": "plasma frequency and Fermi velocity", "method": {"name": "r²SCAN", "program": "The DFT code and BoltzTraP2 26.3.1", "known_error": "In our tests on 28 metals, its plasma frequencies missed the measured ones by 13% in the median and were mostly too high, most of all in the magnets Fe and FeSn, at 1.7 and 2.6 times the measured."}, "notes": ["BoltzTraP2 interpolated the bands from 6147 irreducible k-points. The sums over the Fermi surface are at 300 K, without spin–orbit coupling. The plasma frequency is Drude's, unscreened. All electrons are taken to have one mean free path λ, which isn't calculated. Correlations that make electrons heavier are left out."], "values": {"plasma_frequency_eV": 3.63, "rms_fermi_velocity_1e5_m_per_s": 4.21, "resistivity_times_mean_free_path_1e-16_ohm_m2": 17.6, "lowest_plasma_frequency_eV": 2.85, "highest_plasma_frequency_eV": 4.28, "resistivity_times_mean_free_path_along_best_axis_1e-16_ohm_m2": 13.8, "resistivity_times_mean_free_path_along_worst_axis_1e-16_ohm_m2": 23.7}, "structure": {"cell": {"a": 10.733, "b": 4.097, "c": 10.767, "beta": 113.84}, "sites": [["Ca", "4i", 0.005, 0, 0.1628], ["Ca", "4i", 0.1984, 0, 0.6225], ["Ni", "4i", 0.3002, 0, 0.1706], ["Zn", "4i", 0.3082, 0, 0.9443], ["Zn", "4i", 0.4949, 0, 0.6177]], "relaxed_in": "r²SCAN", "starting_structure": "a calculated one from the Alexandria database"}, "ground_state": {"method": "r²SCAN", "program": "dft", "energy_above_hull_meV_per_atom": 11, "magnetic_order": "none"}, "notes_on_the_results": {"notes": ["The plasma frequency is 4.28 eV along b, 3.62 at 6° from the normal to the ab plane and 2.85 at 6° from a, with a root mean square of 3.63. On their own k-mesh, these sums have 0.62 states per eV and atom at the Fermi level.", "The resistivity times λ is 13.8 × 10⁻¹⁶ Ω m² along b, 18.0 at 3° from the normal to the ab plane and 23.7 at 3° from a, with a harmonic mean of 17.6."]}, "run_times": {"this_property": ["r²SCAN single point with band energies, 13 runs (10 atoms, 240 k-points): from 13 s (bands at 111 k-points) to 44 s (bands at 1,537 k-points) on 16 vCPUs (AMD EPYC), summing to 6.1 min.", "BoltzTraP2, band interpolation and Boltzmann transport, 4 runs (10 atoms, 8 bands): from 4 s (111 irreducible k-points) to 23 s (2,017 irreducible k-points) on 4 vCPUs (AMD EPYC), summing to 37 s.", "BoltzTraP2, band interpolation and Boltzmann transport (10 atoms, 8 bands, 6,147 irreducible k-points): 75 s on 32 vCPUs (AMD EPYC).", "Together these used 2.3 vCPU-hours."]}}